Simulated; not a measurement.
{"formula": "RbAlW2O8", "space_group": "P-3m1", "property": "orbital make-up of the electronic states", "method": {"name": "r²SCAN, with Löwdin's projections of the states", "program": "our DFT code", "known_error": "In our tests on 61 crystals, our DFT code and VASP agreed within 0.05 eV on a centre and 1 point on a share nine times in ten, but another choice of orbitals often changes a share by 10 to 60% of itself, and typically moves a centre by 0.1 eV, or by 0.3 for an early metal's d and 0.7 for a metal's p."}, "notes": ["Our DFT code projects the states on free atoms' orbitals, made orthogonal by Löwdin's method, and our own script averages over energy, so counts and shares are approximate.", "A shell's centre is the mean energy of the middle 80% of its filled states, over all its element's atoms, and its marks are the means around their 10% and 90% points. Its count includes its share of the bonds, so a formally empty shell has one too.", "What a shell has below the lowest energy that is counted, as in the 2s bands of N, O and F, is left out, so its count can be short.", "Energies are from the valence-band top, and states are counted down to −12 eV, or −17 for Rb 4p. A shell may have gaps between its marks, so its centre is a mean and needn't be a level. Weight in a distant band can pull a mark far out, and the centre too.", "The shares of the highest filled and the lowest empty state are means over any states that are degenerate with them. Those within 0.3 eV can differ, since a flatter band nearby can outweigh that state.", "The rest of the states lies in shells that aren't named, such as most elements' outer s, or in no orbital, as between the atoms. Most metals' empty p shells aren't projected on, so their neighbours' counts and shares take in part of that weight.", "These states are calculated without spin–orbit coupling, which would split Rb 4p and W 5d.", "The remaining notes are on the crystal's structure and ground state.", "In a wide-gap oxide of Ti, V, Nb, Ta, Mo or W, the gap in r²SCAN is typically 0 to 15% below the measured edge of absorption, by our tests."], "values": {"filled_shells": {"Rb 4p": {"electrons_per_atom": 6.0, "centre_eV": -7.99, "lower_mark_eV": -8.0, "upper_mark_eV": -7.8}, "Al 3p": {"electrons_per_atom": 0.6, "centre_eV": -4.5, "lower_mark_eV": -4.9, "upper_mark_eV": -2.3}, "W 5d": {"electrons_per_atom": 3.2, "centre_eV": -3.54, "lower_mark_eV": -5.0, "upper_mark_eV": -2.4}, "O 2p": {"electrons_per_atom": 4.9, "centre_eV": -2.07, "lower_mark_eV": -4.6, "upper_mark_eV": -0.3}}, "shares_within_0.3_eV_of_the_valence_band_top_percent": {"O 2p": 98, "the rest": 1}, "shares_within_0.3_eV_of_the_conduction_band_bottom_percent": {"W 5d": 59, "O 2p": 33, "Al 3p": 1, "the rest": 7}, "shares_of_the_highest_filled_state_percent": {"O 2p": 99, "the rest": 1}, "shares_of_the_lowest_empty_state_percent": {"W 5d": 60, "O 2p": 33, "the rest": 6}}, "structure": {"cell": {"a": 5.585, "c": 7.458}, "sites": [["Rb", "1a", 0, 0, 0], ["Al", "1b", 0, 0, 0.5], ["W", "2d", "1/3", "2/3", 0.2775], ["O", "2d", "1/3", "2/3", 0.0443], ["O", "6i", 0.1578, 0.8422, 0.3514]], "relaxed_in": "r²SCAN", "starting_structure": "a calculated one from the Open Quantum Materials Database"}, "ground_state": {"method": "r²SCAN", "program": "our DFT code", "energy_above_hull_meV_per_atom": 14, "magnetic_order": "none"}, "notes_on_the_results": {"notes": ["The highest energy at which Rb 4p holds most of the states is −7.92 eV, and the next band begins 1.70 eV above that."]}, "run_times": {"this_property": ["Our DFT code, r²SCAN single point with density of states (12 atoms, 100 k-points, 1,152-point k-mesh for the density of states): 17 s on 16 vCPUs (Intel Xeon)."]}}